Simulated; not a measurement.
{"formula": "TlGdSeS", "space_group": "R3m", "property": "Mössbauer parameters", "of": {"nucleus": "155Gd"}, "method": {"name": "r²SCAN+rVV10", "program": "dft", "known_error": "In our tests its isomer shifts missed 17 measured ones by 0.02 mm/s on average, of a range of 0.7."}, "notes": ["The parameters are for atoms at rest. Velocities are for the γ ray of 86.5 keV. The coupling is eQVzz, for the ground level's tabulated quadrupole moment Q of +1270 mb (Stone, IAEA, INDC(NDS)-0833, 2021).", "The isomer shift is against a source in SmPd₃, from the density at the nucleus by a straight line that is fitted to the measured shifts of 17 sites. Thirteen of those sites are in closely related silicides, and none is in an oxide. In our tests on three metals, Vzz was 0.4 to 1.6 times the measured one.", "Spin–orbit coupling is left out, which can move the gradients at and beside Tl and Gd. In our tests it moved some heavy elements' by next to nothing, and Bi's in Bi₂Se₃ by over half.", "The gradients are those of the magnetic state, whose order, uneven filling of the orbitals or slight distortion can give a site a gradient or an asymmetry that the structure's symmetry forbids.", "The remaining notes are on the crystal's structure and ground state.", "The gap in r²SCAN+rVV10 is typically 20 to 30% too narrow, by our tests.", "r²SCAN+rVV10 can choose the wrong magnetic order, or give one to a crystal that really has none."], "values": {"sites": {"Gd": {"isomer_shift_mm_per_s": 0.51, "quadrupole_coupling_mm_per_s": 1.62, "Vzz_1e21_V_per_m2": 3.69, "asymmetry": 0.04, "Vzz_axis": "along c"}}}, "structure": {"cell": {"a": 4.11, "c": 22.699}, "sites": [["Tl", "3a", 0, 0, 0], ["Gd", "3a", 0, 0, 0.4964], ["Se", "3a", 0, 0, 0.2364], ["S", "3a", 0, 0, 0.7668]], "relaxed_in": "r²SCAN+rVV10", "starting_structure": "a calculated one from the Open Quantum Materials Database"}, "ground_state": {"method": "r²SCAN+rVV10", "program": "dft", "energy_above_hull_meV_per_atom": 2, "magnetic_order": "antiferromagnetic"}, "notes_on_the_results": {"notes": ["No hyperfine field is given, since in our tests at Eu and Gd its contact part was 3 to 8 times the whole measured field."]}, "run_times": {"this_property": ["r²SCAN+rVV10 single point with electric field gradients (8 atoms, 196 k-points, spin-polarised): 53 s on 16 vCPUs (Intel Xeon)."]}}